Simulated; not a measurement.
{"formula": "La2SnF8", "space_group": "C2/m", "property": "electric field gradients and quadrupole couplings", "method": {"name": "r²SCAN", "program": "dft", "known_error": "In our tests on 74 crystals, 83 quadrupole couplings of various elements lay typically 10% from the measured ones, and within 25% four times in five, though small ones can be far off."}, "notes": ["The gradients are for atoms at rest. Vzz is the tensor's principal value of largest size. A coupling is the size of eQVzz/h, for the isotope's tabulated quadrupole moment Q (Stone, IAEA, INDC(NDS)-0833, 2021). A site's number counts its element's sites in the structure's order.", "Spin–orbit coupling is left out, which can move the gradients at and beside Sn. In our tests it moved some heavy elements' by next to nothing, and Bi's in Bi₂Se₃ by over half.", "The remaining notes are on the crystal's structure and ground state.", "The gap of a halide in r²SCAN is typically 25 to 35% too narrow, by our tests."], "values": {"sites": {"La": {"Vzz_1e21_V_per_m2": 6.65, "asymmetry": 0.35, "Vzz_axis": "at 83° to its shortest bond (to F)", "isotope": "139La", "quadrupole_coupling_size_MHz": 33.1, "highest_NQR_line_MHz": 7.01}, "Sn": {"Vzz_1e21_V_per_m2": 6.01, "asymmetry": 0.36}, "F1": {"Vzz_1e21_V_per_m2": -3.34, "asymmetry": 0.54}, "F2": {"Vzz_1e21_V_per_m2": 0.93, "asymmetry": 0.27}, "F3": {"Vzz_1e21_V_per_m2": -1.98, "asymmetry": 0.1}, "F4": {"Vzz_1e21_V_per_m2": -1.9, "asymmetry": 0.75}}}, "structure": {"cell": {"a": 14.515, "b": 4.006, "c": 5.841, "beta": 112.19}, "sites": [["La", "4i", 0.3286, 0, 0.3261], ["Sn", "2a", 0, 0, 0], ["F", "4i", 0.0973, 0, 0.4479], ["F", "4i", 0.1754, 0, 0.9542], ["F", "4i", 0.2896, 0, 0.6859], ["F", "4i", 0.4731, 0, 0.2219]], "relaxed_in": "r²SCAN", "starting_structure": "a calculated one from the Alexandria database"}, "ground_state": {"method": "r²SCAN", "program": "dft", "energy_above_hull_meV_per_atom": 64, "magnetic_order": "none"}, "run_times": {"this_property": ["r²SCAN single point with electric field gradients (11 atoms, 243 k-points): 12 s on 4 vCPUs (AMD EPYC)."]}}